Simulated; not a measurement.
{"series": "Capture at the (0/-1) level of O_i in silicon, alone and with a neighbouring defect", "what_changes": "the neighbour", "about": "These values are gathered from the members' own records, and the series may have further members that aren't given here. A pair of members is compared in the methods that have both. The methods disagree on it if two put it in opposite orders, each by more than any stated margin, and it's otherwise too close to tell if one is within that margin. Signs are counted likewise. A percentage is null where the mean size is within the margin. Agreement between methods doesn't show that they're right.", "quantities": [{"quantity": "the level above the valence band, in eV", "methods_and_checks": ["DFT, in supercells of 120 to 224 sites, with the screened hybrid HSE06, r²SCAN with 1/ε∞ of exact exchange (DD-r²SCAN), the middle-range hybrid HISS and plain r²SCAN. Each has its own band edges and its own curves, along the line between the two charges' minima. A small v is a vacancy. HSE06's levels passed their lab check, missing 55 measured ones, mostly in Si, Ge and GaN, by 0.13 eV on average (10% of the gap), while HISS's and r²SCAN's failed it. HSE06's differences within a host missed by 0.14 eV, nearly their own mean size, its only three in oxides were about 0.4 eV too shallow, and no gate oxide or silicon nitride was checked."], "members": [{"member": "v_Si–O_i", "note": "Its own record has further notes.", "HSE06": 0.88, "DD-r²SCAN": 0.8, "HISS": 1.02, "r²SCAN": 0.62}, {"member": "N_Si–O_i", "HSE06": 0.97, "DD-r²SCAN": 0.97, "HISS": 1.27, "r²SCAN": 0.73}, {"member": "N_i–O_i", "note": "0 is never the stable charge.", "HSE06": 1.02, "DD-r²SCAN": 1.03, "HISS": 1.36, "r²SCAN": 0.76}, {"member": "Al_Si–O_i", "note": "0 is never the stable charge.", "HSE06": 0.2, "DD-r²SCAN": 0.2, "HISS": 0.34, "r²SCAN": 0.05}, {"member": "In_Si–O_i", "note": "Its own record has further notes.", "HSE06": 0.35, "DD-r²SCAN": 0.35, "HISS": 0.49, "r²SCAN": 0.17}, {"member": "Pt_Si–O_i", "DD-r²SCAN": 0.88, "HISS": 1.08}, {"member": "Au_Si–O_i", "HISS": 0.87, "r²SCAN": 0.54}]}, {"quantity": "the mean of the two charges' relaxation energies, in eV", "methods_and_checks": ["DFT, in supercells of 120 to 224 sites, with the screened hybrid HSE06, r²SCAN with 1/ε∞ of exact exchange (DD-r²SCAN), the middle-range hybrid HISS and plain r²SCAN. Each has its own band edges and its own curves, along the line between the two charges' minima. A small v is a vacancy. These missed their lab check: 20 in HSE06, mostly in GaN, were too large by 0.17 eV on average (53% of their mean), as an offset and not a factor, though changes within a host were good to 28%."], "members": [{"member": "v_Si–O_i", "note": "Its own record has further notes.", "HSE06": 0.16, "DD-r²SCAN": 0.13, "HISS": 0.18, "r²SCAN": 0.11}, {"member": "N_Si–O_i", "HISS": 0.26, "r²SCAN": 0.19}, {"member": "N_i–O_i", "note": "0 is never the stable charge.", "HSE06": 0.21, "DD-r²SCAN": 0.2, "r²SCAN": 0.16}, {"member": "Al_Si–O_i", "note": "0 is never the stable charge. HSE06's, DD-r²SCAN's and HISS's rest on an extended curve.", "DD-r²SCAN": 0.19, "HISS": 0.31}, {"member": "In_Si–O_i", "note": "Its own record has further notes. HSE06's, DD-r²SCAN's and r²SCAN's rest on an extended curve.", "HSE06": 0.32, "DD-r²SCAN": 0.3}, {"member": "Pt_Si–O_i", "HSE06": 0.12, "DD-r²SCAN": 0.11, "HISS": 0.13}, {"member": "Au_Si–O_i", "HSE06": 0.13, "DD-r²SCAN": 0.12, "HISS": 0.14, "r²SCAN": 0.11}]}, {"quantity": "the classical barrier to capturing an electron, in eV, where the level is in the gap and the curves give one under 2.5", "methods_and_checks": ["DFT, in supercells of 120 to 224 sites, with the screened hybrid HSE06, r²SCAN with 1/ε∞ of exact exchange (DD-r²SCAN), the middle-range hybrid HISS and plain r²SCAN. Each has its own band edges and its own curves, along the line between the two charges' minima. A small v is a vacancy. These missed their lab check: half of 16 in HSE06 were 0.12 to 2.3 eV where the measured activation energy is under 0.09, so a high one doesn't show that the real capture is slow."], "members": [{"member": "v_Si–O_i", "note": "Its own record has further notes. HSE06's and r²SCAN's rest on an extended curve.", "HSE06": 0.01, "DD-r²SCAN": 0.06, "HISS": 0.04, "r²SCAN": 0.0}, {"member": "N_Si–O_i", "HSE06": 0.0, "DD-r²SCAN": 0.0, "HISS": 0.01, "r²SCAN": 0.02}, {"member": "N_i–O_i", "note": "0 is never the stable charge.", "HSE06": 0.01, "DD-r²SCAN": 0.01, "HISS": 0.03, "r²SCAN": 0.04}, {"member": "Al_Si–O_i", "note": "0 is never the stable charge. HSE06's, DD-r²SCAN's and HISS's rest on an extended curve."}, {"member": "In_Si–O_i", "note": "Its own record has further notes. HSE06's is not found, as too few points count. r²SCAN's rests on an extended curve."}, {"member": "Pt_Si–O_i", "HSE06": 0.02, "DD-r²SCAN": 0.06, "r²SCAN": 0.0}, {"member": "Au_Si–O_i", "r²SCAN": 0.04}]}, {"quantity": "the classical barrier to capturing a hole, in eV, where the level is in the gap and the curves give one under 2.5", "methods_and_checks": ["DFT, in supercells of 120 to 224 sites, with the screened hybrid HSE06, r²SCAN with 1/ε∞ of exact exchange (DD-r²SCAN), the middle-range hybrid HISS and plain r²SCAN. Each has its own band edges and its own curves, along the line between the two charges' minima. A small v is a vacancy. These missed their lab check: half of 16 in HSE06 were 0.12 to 2.3 eV where the measured activation energy is under 0.09, so a high one doesn't show that the real capture is slow."], "members": [{"member": "v_Si–O_i", "note": "Its own record has further notes. HSE06's is over 2.5. r²SCAN's rests on an extended curve."}, {"member": "N_Si–O_i", "note": "HSE06's, DD-r²SCAN's, HISS's and r²SCAN's rest on an extended curve."}, {"member": "N_i–O_i", "note": "0 is never the stable charge. HSE06's is not found, as too few points count."}, {"member": "Al_Si–O_i", "note": "0 is never the stable charge. HSE06's, DD-r²SCAN's and HISS's rest on an extended curve.", "HSE06": 0.0, "DD-r²SCAN": 0.0, "HISS": 0.01}, {"member": "In_Si–O_i", "note": "Its own record has further notes. HSE06's, DD-r²SCAN's, HISS's and r²SCAN's rest on an extended curve.", "HSE06": 0.02, "DD-r²SCAN": 0.05, "HISS": 0.07, "r²SCAN": 0.0}, {"member": "Pt_Si–O_i", "note": "HSE06's is not found, as too few points count. HISS's rests on an extended curve."}, {"member": "Au_Si–O_i", "note": "HSE06's, DD-r²SCAN's and HISS's rest on an extended curve."}]}]}